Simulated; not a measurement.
{"formula": "Y4AuZn2Al", "space_group": "R-3m", "property": "Bader charges", "method": {"name": "r²SCAN, with Bader's analysis of the density", "program": "our DFT code", "known_error": "In our tests on over 100 crystals, our DFT code's and VASP's mean charges of an element differed by 0.01 e in the median, and by about 0.3 e at most, in perchlorates, where our DFT code's match a calculation with all the electrons."}, "notes": ["Sites are numbered by element in the order of the structure's list, and are given only where an element's atoms differ by 0.05 e or more.", "A Bader charge is not an oxidation state: in a salt it's usually smaller, and in an alloy it also counts how the atoms share the space.", "Our own script averages the atoms' charges, and gives any maximum of the density on a bond between two like atoms of a non-metal or metalloid to those atoms.", "Electrons between the atoms, as in an electride, count as an atom's unless the density has a maximum there.", "The values leave out spin–orbit coupling."], "structure": {"cell": {"a": 5.065, "c": 24.83}, "sites": [["Y", "6c", 0, 0, 0.1227], ["Y", "6c", 0, 0, 0.3731], ["Au", "3a", 0, 0, 0], ["Zn", "6c", 0, 0, 0.2455], ["Al", "3b", 0, 0, 0.5]], "relaxed_in": "r²SCAN", "starting_structure": "a calculated one from the Alexandria database"}, "values": {"mean_charges_e": {"Y": 1.53, "Au": -2.2, "Zn": -1.22, "Al": -1.5}, "charges_of_unlike_sites_e": {"Y1": 1.48, "Y2": 1.59}, "mean_basin_volumes_Å3": {"Y": 17.0, "Au": 33.9, "Zn": 25.9, "Al": 30.3}}, "ground_state": {"method": "r²SCAN", "program": "our DFT code", "energy_above_hull_meV_per_atom": 18, "magnetic_order": "none"}, "run_times": {"this_property": ["Our DFT code, r²SCAN single point with Bader charges (8 atoms, 500 k-points): 21 s on 4 vCPUs (AMD EPYC)."]}}